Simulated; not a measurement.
{"formula": "Bi2Ge2O7", "space_group": "C2/m", "property": "vacancy", "of": {"defect": "O vacancy", "charge": 0}, "method": {"name": "r²SCAN supercell, relaxed in a fixed cell", "program": "dft", "known_error": "In 25 pure metals the vacancy's energy was 0.3 eV from the measured one on average and up to 1.1 eV off, and O's in twelve oxides 0.8 eV and up to 1.9; no alloy or metallic compound was checked, and of magnetic compounds only two oxides, whose O vacancies were 0.3 and 0.9 eV too high."}, "notes": ["Only the neutral defect was calculated, though in a crystal with a gap a charged one may cost less.", "An element's sites are numbered in the order in which the structure lists them.", "The values leave out spin–orbit coupling.", "The remaining notes are on the crystal's structure and ground state.", "With spin–orbit coupling a gap in r²SCAN is usually too narrow, so it needn't be nearer the real one than the gap without."], "caution": "The crystal's structure or ground state is in some doubt; see the notes after the results.", "structure": {"cell": {"a": 7.324, "b": 9.102, "c": 4.935, "beta": 99.45}, "sites": [["Bi", "4g", 0, 0.2992, 0], ["Ge", "4i", 0.2296, 0, 0.4336], ["O", "2c", 0, 0, 0.5], ["O", "4i", 0.3816, 0, 0.7513], ["O", "8j", 0.2614, 0.1588, 0.2494]], "relaxed_in": "r²SCAN", "starting_structure": "a calculated one, made by putting other elements into a structure from the Materials Project or the Crystallography Open Database and relaxing it with the learned potential PET-OMat"}, "values": {"formation_energy_with_its_atom_put_in_its_element_eV": null, "element_as": null, "change_of_net_moment_muB": null}, "ground_state": {"method": "r²SCAN", "program": "dft", "energy_above_hull_meV_per_atom": 48, "magnetic_order": "none"}, "notes_on_the_results": {"notes": ["Its energy isn't settled. Of the 52 atoms over 5.0 Å away, it moves 4 by more than the 0.5 Å that is allowed. The largest such move is O's 0.72 Å, so the supercell may be too small for it, or the crystal unstable. The crystal itself has a lower form, into which the defect lets it relax. With the atom put back, the supercell of 88 atoms relaxes to 4 meV per atom under the crystal, or 0.38 eV in all. There O has moved furthest, by 0.65 Å, and to within 0.1 Å the space group is P2/c. In a supercell of 88 atoms that repeats every 11.3 Å, the calculation gave 3.04 eV for the vacancy on O3, against O₂ molecules. The vacancy is set against the supercell relaxed without it, which lies 0.38 eV under the undistorted crystal. A lone vacancy's energy in this crystal may be very different, so nothing here counts as a value. A learned potential (PET-OMat) finds the crystal itself ready to distort, as DFT does, so DFT started from the undistorted crystal. Other minima weren't looked for, and one may be lower.", "The remaining notes are on the crystal's structure and ground state.", "Learned potentials relaxed some other structures of this formula and put them higher, and DFT didn't calculate them, so one may still be lower.", "Without spin–orbit coupling, a wide gap in r²SCAN of an oxide of Bi is typically within about 10% of the measured edge of absorption."]}, "run_times": {"this_property": ["The learned potential PET-OMat, relaxations of a supercell with a vacancy (87 atoms, 3 defect positions): 1.9 min on 16 vCPUs (AMD EPYC).", "r²SCAN relaxation in a fixed cell, 4 runs (4 k-points): from 27 s (87 atoms, 8 steps) to 59 s (87 atoms, 13 steps) on 16 vCPUs (AMD EPYC), summing to 2.8 min.", "r²SCAN single point, 8 runs: from 24 s (87 atoms, 4 k-points, spin-polarised) to 70 s (88 atoms, 18 k-points) on 16 vCPUs (AMD EPYC), summing to 5.0 min.", "r²SCAN single point, 2 runs (11 atoms): 6 s (32 k-points) and 12 s (144 k-points) on 4 vCPUs (AMD EPYC).", "Together these used 2.6 vCPU-hours.", "Its runs, timed or not, include those on the perfect crystal, but not any shared ones behind its element's energy."]}}